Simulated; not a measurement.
{"material": "amorphous SiO₂/largely crystalline HfO₂ with an oxide layer of 50% Ba and 50% Tl", "family": "dipole layers between amorphous silica and largely crystalline hafnia", "design": {"dopant": "Tl", "codopant": "Ba", "share": 50}, "added_cations_1e14_per_cm2": {"Ba": 3.63, "Tl": 3.63}, "method": "Learned potentials made this structure. NEP89 quenched the two films, and PET-MAD relaxed them, and then, with every mass set to 25 u, melted the middle of the stack at 5000 K, held it at 3200 K for 4.5 ps, cooled it to 1400 K in 9 ps and then to 100 K, and relaxed it. r²SCAN at 500 eV (PAW, Γ point, dipole correction) then relaxed it for up to 12 steps, towards 0.12 eV/Å. Atoms tagged 0 stayed where the potentials put them, and those tagged 2 moved as one body. The undoped stacks' and crystalline oxides' values were calculated beforehand in the DFT code, with the same PAW files. A threshold shift is the vacuum step of a blank, which is the same stack with a layer of HfO₂, less this stack's.", "check_against_measurements": "This method missed its check: for six elements, differences between mean shifts were 0.32 V off, where 0.25 was allowed and predicting no change gives 0.44. That supports a large change's direction, and not its size. The other quantities are unchecked. No measured shift was compared for Ba. No measured shift was compared for Tl.", "limits": "There is no silicon channel, gate metal or fixed charge, and the layer was put at the interface by hand. The potentials have no explicit long-range electrostatics. PET-MAD's energies favour large dipoles more than r²SCAN's do, so it probably exaggerates differences between layers. The slab's free faces can set its gap. The melt's height is fixed by an assumed volume for each oxide, which the added thickness mostly repeats.", "note": "This is one small glass. Its step scatters from glass to glass by 0.6 to 1.2 V, depending on the layer, so only the mean of many is a prediction. A state's shares are as the DFT code divides it among the atoms, and another division would give other shares.", "zero_of_the_shifts": "The blank only adds HfO₂ to HfO₂, which should shift nothing, yet its vacuum step lies 0.26 ± 0.05 V from that of the stack with no layer, for an unknown cause. So the zero of these shifts is unsure by about that much, and those from the blank were mostly more negative than the measured ones.", "threshold_shift_of_all_cells_V": {"mean": -1.198, "standard_error": 0.087, "cells": 123, "mean_from_the_stack_with_no_layer": -0.944}, "r2SCAN": {"vacuum_step_hafnia_less_silica_eV": 2.411, "slab_gap_eV": 1.578, "highest_filled_state_shares": {"O": 0.72, "Si": 0.02, "Hf": 0.02, "Ba": 0.0, "Tl": 0.24}, "lowest_empty_state_shares": {"O": 0.44, "Si": 0.06, "Hf": 0.0, "Ba": 0.03, "Tl": 0.48}, "threshold_shift_V": -3.995, "largest_force_left_eV_per_angstrom": 0.106, "dopants": {"Ba": {"effective_coordination_number": 5.56, "oxygen_bond_angstrom": 2.662, "share_of_its_oxygens_on_Si": 0.48, "share_of_its_oxygens_on_Hf": 0.57}, "Tl": {"effective_coordination_number": 4.18, "oxygen_bond_angstrom": 2.683, "share_of_its_oxygens_on_Si": 0.78, "share_of_its_oxygens_on_Hf": 0.28}}, "Si_O_Si_bridges": 43, "oxygens_on_one_Si": 10, "O_O_bonds": 0}, "structure_from_the_learned_potentials": {"cell_angstrom": [10.5, 10.5, 29.0], "elements": "O O Si O O O O Si O O O Si O O O Si O Si Si O O O O O O O Si O Si Si O O O Si O O Si O Si O Si O O O O Si O O Si O Si O O O O Si O O Si O O Si Si O O Si Si O Si Si O O O Hf O Hf O Hf Hf Hf Hf Hf O O O O O Hf O O O O O O O Hf O Hf O Hf O Hf O O Hf O Hf O Hf O O O Hf O O O O Hf O O O O O Hf O Hf Hf O O O Hf O Hf O O O O Hf O Hf O O O O Ba O O O O Tl Tl Ba Tl Tl Ba Ba O O", "tags": "01110110011110011111010011011001010100000110011000001100011110110000110111122212122222121112121122212221112212111122212212121121121111112222212111111111111111", "positions_angstrom": [[8.967, 6.445, 8.064], [1.857, 9.683, 14.515], [1.238, 2.823, 11.618], [5.04, 6.791, 9.611], [9.405, 0.626, 7.95], [7.049, 7.033, 14.41], [9.341, 4.964, 10.206], [9.169, 3.607, 6.195], [5.308, 5.463, 5.236], [5.714, 2.832, 13.264], [7.242, 0.355, 9.053], [6.607, 8.239, 13.435], [5.612, 9.288, 10.163], [7.286, 8.563, 7.827], [1.901, 3.538, 7.477], [0.73, 9.41, 13.382], [9.108, 0.219, 10.851], [2.063, 4.316, 8.871], [8.783, 10.481, 9.301], [2.588, 9.75, 9.605], [4.008, 9.13, 7.316], [3.627, 4.733, 9.026], [6.119, 5.39, 7.669], [0.86, 5.498, 8.737], [3.888, 0.006, 11.845], [10.042, 10.495, 13.289], [3.455, 10.267, 8.312], [7.601, 3.522, 11.56], [2.485, 10.37, 11.199], [6.698, 5.622, 6.117], [3.082, 10.198, 5.155], [1.662, 1.299, 11.343], [2.336, 0.606, 7.488], [8.666, 10.466, 12.434], [7.866, 4.524, 5.77], [1.444, 9.267, 11.882], [9.377, 0.523, 6.323], [7.292, 7.122, 5.761], [1.704, 3.716, 5.874], [3.676, 7.601, 5.021], [1.979, 0.696, 5.893], [0.691, 4.199, 15.212], [5.692, 9.29, 14.204], [3.804, 6.419, 7.201], [4.608, 0.813, 8.835], [2.05, 4.438, 14.432], [6.031, 1.496, 10.975], [8.884, 2.026, 5.871], [8.414, 7.812, 8.738], [9.402, 3.874, 7.78], [4.685, 5.792, 8.392], [0.396, 0.261, 5.746], [1.71, 3.61, 10.243], [9.427, 5.24, 12.759], [2.661, 4.949, 5.311], [9.754, 5.168, 8.685], [0.123, 4.007, 5.513], [10.132, 2.916, 11.663], [6.753, 2.276, 12.217], [5.871, 7.509, 12.088], [7.574, 7.444, 10.07], [7.172, 8.71, 6.194], [9.071, 4.17, 11.657], [1.877, 3.739, 12.817], [8.358, 9.813, 5.824], [4.127, 9.036, 5.7], [3.829, 6.07, 5.618], [2.122, 2.226, 5.317], [6.023, 7.771, 10.517], [5.822, 0.367, 9.869], [5.762, 9.239, 5.528], [9.503, 8.936, 9.086], [0.54, 6.781, 19.556], [7.301, 3.042, 18.731], [3.87, 1.63, 20.24], [3.844, 9.358, 22.444], [0.342, 5.477, 23.924], [2.091, 1.522, 23.548], [3.987, 8.412, 18.451], [7.339, 4.114, 22.454], [5.573, 5.734, 19.804], [2.092, 6.774, 23.552], [9.082, 5.525, 21.973], [7.344, 7.922, 23.979], [9.08, 0.274, 21.961], [0.342, 7.92, 23.975], [3.928, 9.58, 20.235], [0.341, 4.111, 22.45], [7.299, 9.606, 20.33], [3.663, 6.808, 19.633], [8.685, 1.755, 18.118], [5.595, 8.244, 22.164], [8.734, 4.461, 18.152], [2.091, 5.524, 21.969], [8.93, 7.136, 18.226], [0.163, 8.411, 18.485], [7.339, 2.669, 23.977], [7.341, 9.36, 22.445], [9.088, 2.998, 22.161], [9.101, 5.636, 19.718], [9.091, 8.244, 22.16], [0.34, 9.359, 22.446], [7.336, 0.227, 23.919], [0.288, 4.41, 20.314], [7.351, 8.307, 18.793], [2.431, 4.384, 18.237], [9.087, 1.524, 23.547], [5.59, 2.998, 22.163], [2.103, 0.438, 19.751], [5.593, 5.526, 21.971], [5.571, 4.39, 18.271], [7.319, 1.652, 20.234], [1.996, 7.825, 15.33], [5.677, 9.631, 18.271], [3.843, 0.224, 23.918], [2.093, 2.995, 22.158], [0.342, 2.668, 23.97], [9.116, 0.585, 19.781], [5.589, 0.275, 21.959], [3.842, 7.919, 23.975], [7.307, 4.36, 20.319], [2.092, 8.245, 22.16], [5.609, 1.878, 18.277], [5.593, 6.773, 23.557], [3.552, 7.762, 16.537], [3.883, 2.968, 18.717], [5.59, 1.52, 23.547], [9.004, 9.622, 18.317], [3.905, 4.337, 20.354], [0.334, 0.227, 23.917], [5.599, 0.502, 19.866], [3.485, 4.012, 14.959], [2.043, 5.444, 19.851], [0.283, 9.532, 20.281], [0.582, 7.675, 16.602], [0.393, 1.495, 19.748], [7.338, 5.478, 23.935], [9.09, 6.775, 23.556], [3.838, 2.667, 23.977], [3.842, 4.111, 22.451], [2.089, 0.272, 21.965], [5.741, 7.12, 18.213], [3.842, 5.477, 23.926], [7.336, 6.844, 20.174], [0.416, 2.862, 17.422], [0.243, 7.917, 13.759], [7.789, 1.226, 12.92], [2.566, 1.583, 18.107], [2.078, 9.309, 18.371], [6.74, 0.249, 15.913], [4.103, 0.842, 14.107], [9.286, 6.111, 15.284], [1.145, 8.154, 7.644], [4.555, 4.657, 12.432], [0.944, 6.468, 11.842], [5.143, 5.754, 15.933], [7.891, 9.07, 12.674], [2.207, 6.122, 14.179]]}, "structure_after_r2SCAN": {"cell_angstrom": [10.5, 10.5, 29.0], "elements": "O O Si O O O O Si O O O Si O O O Si O Si Si O O O O O O O Si O Si Si O O O Si O O Si O Si O Si O O O O Si O O Si O Si O O O O Si O O Si O O Si Si O O Si Si O Si Si O O O Hf O Hf O Hf Hf Hf Hf Hf O O O O O Hf O O O O O O O Hf O Hf O Hf O Hf O O Hf O Hf O Hf O O O Hf O O O O Hf O O O O O Hf O Hf Hf O O O Hf O Hf O O O O Hf O Hf O O O O Ba O O O O Tl Tl Ba Tl Tl Ba Ba O O", "tags": "01110110011110011111010011011001010100000110011000001100011110110000110111122212122222121112121122212221112212111122212212121121121111112222212111111111111111", "positions_angstrom": [[8.967, 6.445, 8.064], [1.938, 9.383, 14.408], [1.182, 2.623, 11.445], [5.029, 6.803, 9.585], [9.405, 0.626, 7.95], [7.169, 6.864, 14.336], [9.304, 4.934, 10.181], [9.169, 3.607, 6.195], [5.308, 5.463, 5.236], [5.952, 2.858, 13.406], [7.234, 0.382, 9.119], [6.67, 8.07, 13.409], [5.629, 9.246, 10.155], [7.286, 8.563, 7.827], [1.901, 3.538, 7.477], [0.752, 9.186, 13.33], [9.152, 0.122, 10.853], [2.067, 4.309, 8.862], [8.78, 10.482, 9.312], [2.586, 9.622, 9.529], [4.008, 9.13, 7.316], [3.623, 4.732, 9.005], [6.119, 5.39, 7.669], [0.86, 5.498, 8.737], [3.834, -0.117, 11.777], [10.103, 10.331, 13.286], [3.455, 10.267, 8.312], [7.59, 3.341, 11.401], [2.438, 10.21, 11.14], [6.698, 5.622, 6.117], [3.082, 10.198, 5.155], [1.587, 1.114, 11.112], [2.336, 0.606, 7.488], [8.716, 10.332, 12.435], [7.866, 4.524, 5.77], [1.402, 9.1, 11.784], [9.377, 0.523, 6.323], [7.292, 7.122, 5.761], [1.704, 3.716, 5.874], [3.676, 7.601, 5.021], [1.979, 0.696, 5.893], [0.75, 3.833, 15.101], [5.721, 9.116, 14.117], [3.804, 6.419, 7.201], [4.608, 0.813, 8.835], [2.033, 4.14, 14.244], [5.945, 1.402, 11.106], [8.884, 2.026, 5.871], [8.414, 7.812, 8.738], [9.402, 3.874, 7.78], [4.685, 5.792, 8.392], [0.396, 0.261, 5.746], [1.703, 3.491, 10.142], [9.424, 4.958, 12.73], [2.661, 4.949, 5.311], [9.754, 5.168, 8.685], [0.123, 4.007, 5.513], [10.083, 2.738, 11.398], [6.811, 2.18, 12.272], [5.895, 7.369, 12.059], [7.576, 7.418, 10.048], [7.172, 8.71, 6.194], [9.047, 3.994, 11.554], [1.808, 3.447, 12.672], [8.358, 9.813, 5.824], [4.127, 9.036, 5.7], [3.829, 6.07, 5.618], [2.122, 2.226, 5.317], [6.03, 7.729, 10.52], [5.79, 0.339, 9.931], [5.762, 9.239, 5.528], [9.502, 8.935, 9.046], [0.664, 6.106, 19.25], [7.403, 2.4, 18.433], [3.984, 0.97, 19.92], [3.956, 8.673, 22.131], [0.454, 4.792, 23.611], [2.203, 0.836, 23.234], [4.108, 7.754, 18.163], [7.452, 3.429, 22.141], [5.676, 5.065, 19.514], [2.204, 6.088, 23.239], [9.194, 4.839, 21.66], [7.456, 7.236, 23.666], [9.192, -0.412, 21.648], [0.454, 7.234, 23.662], [4.045, 8.914, 19.914], [0.454, 3.426, 22.136], [7.417, 8.955, 20.023], [3.768, 6.137, 19.305], [8.783, 1.104, 17.815], [5.707, 7.558, 21.85], [8.803, 3.839, 17.816], [2.203, 4.838, 21.656], [9.057, 6.483, 17.946], [0.278, 7.769, 18.252], [7.451, 1.984, 23.664], [7.453, 8.675, 22.131], [9.2, 2.312, 21.848], [9.218, 4.963, 19.431], [9.203, 7.558, 21.847], [0.453, 8.674, 22.133], [7.448, -0.458, 23.606], [0.39, 3.73, 19.968], [7.461, 7.639, 18.517], [2.563, 3.724, 17.922], [9.2, 0.838, 23.234], [5.702, 2.312, 21.85], [2.225, -0.216, 19.442], [5.705, 4.84, 21.658], [5.685, 3.735, 17.954], [7.421, 1.006, 19.927], [2.096, 7.454, 15.143], [5.808, 8.976, 17.967], [3.955, -0.461, 23.604], [2.205, 2.309, 21.845], [0.454, 1.982, 23.657], [9.219, -0.07, 19.492], [5.701, -0.411, 21.646], [3.954, 7.233, 23.662], [7.427, 3.699, 20.005], [2.204, 7.559, 21.847], [5.732, 1.208, 17.941], [5.705, 6.088, 23.244], [3.696, 7.16, 16.214], [3.997, 2.304, 18.4], [5.702, 0.834, 23.234], [9.106, 8.97, 18.018], [4.024, 3.665, 20.034], [0.446, -0.459, 23.604], [5.714, -0.158, 19.573], [3.526, 3.75, 14.619], [2.16, 4.768, 19.55], [0.397, 8.876, 19.982], [0.693, 7.111, 16.352], [0.503, 0.821, 19.43], [7.451, 4.792, 23.622], [9.203, 6.089, 23.243], [3.951, 1.981, 23.664], [3.954, 3.425, 22.138], [2.201, -0.414, 21.651], [5.852, 6.46, 17.924], [3.954, 4.791, 23.613], [7.443, 6.182, 19.879], [0.513, 2.239, 17.164], [0.224, 7.71, 13.642], [7.873, 1.12, 12.901], [2.685, 0.918, 17.782], [2.196, 8.653, 18.063], [7.163, -0.25, 15.978], [4.189, 0.51, 14.204], [9.311, 5.634, 15.311], [1.178, 8.157, 7.736], [4.495, 4.317, 12.294], [0.853, 6.287, 11.768], [5.375, 5.153, 15.692], [7.921, 8.944, 12.604], [2.122, 5.802, 13.929]]}, "run_times": ["melt and quench of 2 cells with the learned potential PET-MAD, 64 runs (158 atoms): 1,939 to 5,186 s each on 4 vCPUs (AMD EPYC, Intel Xeon).", "r²SCAN relaxation, 123 runs (158 atoms): 122 to 1,612 s each on 16 vCPUs (AMD EPYC, Intel Xeon).", "HSE06 single point, 4 runs (158 atoms): 371 to 1,193 s each on 16 vCPUs (AMD EPYC, Intel Xeon)."]}